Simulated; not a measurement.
{"formula": "SiAs4Se8", "space_group": "F-43m", "property": "point defect", "of": {"defect": "interstitial Se"}, "method": {"name": "HSE06 supercell at one k-point, with the atoms held where r²SCAN+rVV10 left them after a search in PBEsol, and corrected for its size", "program": "VASP 6.6.1, with our DFT code for the band gap and the permittivities, our DFT code for the step to the valence-band top, and pydefect 0.10.1 for the correction", "known_error": "This sort of defect wasn't checked systematically, but donors' levels deeper than 0.1 eV were 0.3 eV from measured ones on average, and anion vacancies' 0.5 eV. Any check of this hybrid's levels against measurement, here or in the notes, used r²SCAN's step from the supercell's highest filled level to the valence-band top. None was repeated with the hybrid's own step, which is used here. That step is calculated in our DFT code, and is taken to be the same in VASP."}, "notes": ["Charges from +4 to −2 were calculated, in a supercell of 52 atoms whose images lie 10.9 Å apart. There, at one mean-value k-point, away from Γ, VASP relaxed 24 defect structures with PBEsol, and then, with r²SCAN+rVV10, the best at each charge that the defect held. A relaxation stops, often at its first step in the second functional, once it is predicted to gain under 4 meV more in the first or 8 meV in the second, and that gain is counted. One that runs out of steps may have up to 50 meV left. The size correction (after Kumagai and Oba) uses a static permittivity of 28.", "Only its likeliest places were calculated, so a lower one may have been missed. Only the nearest neighbours are listed, so longer bonds may be left out."], "caution": "Some of these results are doubtful; see the notes after them.", "structure": {"cell": {"a": 10.911}, "sites": [["Si", "4a", 0, 0, 0], ["As", "16e", 0.3853, 0.3853, 0.3853], ["Se", "16e", 0.1207, 0.1207, 0.1207], ["Se", "16e", 0.6193, 0.6193, 0.6193]], "relaxed_in": "r²SCAN+rVV10", "starting_structure": "a calculated one from the Open Quantum Materials Database"}, "values": {"host_band_gap_eV": 1.03, "stable_charges": [4, 2, 0], "further_charges_may_be_stable": true, "transition_levels": [{"charges": "+4/+2", "above_valence_band_eV": 0.03, "below_conduction_band_eV": 1.0}, {"charges": "+2/0", "above_valence_band_eV": 0.34, "below_conduction_band_eV": 0.69}]}, "ground_state": {"method": "r²SCAN+rVV10", "program": "our DFT code", "energy_above_hull_meV_per_atom": 49, "magnetic_order": "none"}, "notes_on_the_results": {"notes": ["VASP then ran HSE06 on eight of the defect's structures and on the perfect cell, with the atoms held. Those are the states that were stable in r²SCAN or might become so, and the hybrid hasn't tested any other charge. The valence-band top is the perfect cell's highest level, moved by HSE06's own step from its k-point to the true top, and the gap of 1.0 eV is HSE06's by our DFT code. The step from the perfect cell's highest filled level to the valence-band top is 0.39 eV, by two HSE06 runs in our DFT code on r²SCAN+rVV10's structures: the perfect supercell at its one k-point, and the crystal's own cell on a k-mesh. Having only one k-point shifts that level, usually downwards through the exact exchange, and counting the step from it cancels that error.", "As the Fermi level rises through the gap, the defect's charge goes from +4 to +2, then 0. (+4/+2) lies 0.03 eV above the valence-band top and 1.00 eV below the conduction-band bottom. It takes more than one electron at once (negative U), and there the charge +3 lies 0.13 eV higher. (+2/0) lies 0.34 eV above the valence-band top and 0.69 eV below the conduction-band bottom. It takes more than one electron at once (negative U), and there the charge +1 lies 0.29 eV higher. No negative state was found to be stable in the gap (though the crossing (0/−2) lies only 0.06 eV inside the conduction band).", "Counting from the valence-band top, the study from r²SCAN+rVV10's energies, in the same gap, has (+2/0) at 0.42 eV.", "At a charge of 0, it has 1 Si at 2.21 Å and 1 Se at 2.33 Å, and one Si atom has moved 0.8 Å away from it. At a charge of +2, it has 3 Se at 2.51 to 2.54 Å. At a charge of +4, it has 3 Se at 2.22 to 2.63 Å.", "That near the valence-band top, and at so high a charge, (+4/+2) may not lie in the gap at all, given the error of the correction for the cell's size. The search stops at a charge of +4, though the defect has more electrons to lose. So a level may be missing where the Fermi level is low.", "The remaining notes are on the crystal's structure and ground state.", "At its size, the gap in r²SCAN+rVV10 is typically 20 to 40% too narrow, by our tests, and can be under half the real one."]}, "run_times": {"this_property": ["Our DFT code, r²SCAN single point, 2 runs (13 atoms): 17 s (5×5×5 k-mesh) and 18 s (3×3×3 k-mesh) on 4 vCPUs (Intel Xeon Platinum 8259CL).", "Our DFT code, r²SCAN single point with band energies, 2 runs (13 atoms, 4×4×4 k-mesh): 17 s (bands at 21 k-points) and 30 s (bands at 34 k-points) on 4 vCPUs.", "Our DFT code, HSE06 single point (13 atoms, 4×4×4 k-mesh): 64 s on 16 vCPUs (AMD EPYC).", "Our DFT code, r²SCAN single point with band energies (13 atoms, 4×4×4 k-mesh, bands at 4 k-points): 14 s on 4 vCPUs (AMD EPYC).", "Our DFT code, r²SCAN DFPT Γ-point phonons, permittivity and Born charges with their ground state (13 atoms, 4×4×4 k-mesh, 6×6×6 k-mesh for the density and further k-points of its own for the field's response): 80 s on 16 vCPUs (AMD EPYC).", "pydefect, finite-size charge corrections, 38 runs: 2 to 4 s each on 4 vCPUs, summing to 89 s.", "Our DFT code, HSE06 single point of the perfect supercell for the step to the valence-band top (52 atoms, 1 k-point): 60 s on 16 vCPUs (Intel Xeon).", "Our DFT code, HSE06 single point with band edges for the step to the valence-band top (13 atoms, 80 k-points): 2.1 min on 16 vCPUs (Intel Xeon).", "Its runs, timed or not, include those on the perfect crystal, and the semilocal search for the defect's structures."]}}